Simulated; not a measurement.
{"compound": "Mo(dmamp)2(NtBu)2", "formula": "C20H46MoN4O2", "g_per_mol": 470.6, "ligands_with_charges_guessed_from_their_bond_lengths": {"dmamp": "CN(C)CC(C)(C)[O-], bound 1 by 1 O, 1 by 1 N and 1 O in the start", "NtBu": "CC(C)(C)[N-2], bound by 1 N in the start"}, "crystal": "This packing is hypothetical. The start is the measured structure of W(dmamp)2(NtBu)2 (at 100 K, Yeo et al., 2020, doi:10.1016/j.ica.2019.119307; COD 1565487), with its W replaced by Mo. A real crystal of the compound, if there is one, may pack or join in another way, which would probably make it less volatile. As it's used here, it's in P-1 and is made of molecules, with 2 C20H46MoN4O2 in a primitive cell.", "method": "Plane-wave PAW DFT in VASP 6.6.1, at 520 eV, without spin–orbit coupling. rev-vdW-DF2 relaxed the crystal, with its cell and in its starting symmetry unless a mode at Γ proved clearly unstable, and the free molecule. r²SCAN-D4, r²SCAN+rVV10 and, in all but the dearest crystals, PBE0-D4 are single points on those structures. The compound is taken to stay this crystal and to evaporate whole: melting, other crystal forms, the loss of a ligand and decomposition weren't calculated, so a value doesn't show that it can be sublimed. Each molecule is in a cube that keeps it over 9 Å from its images, with a dipole correction. The crystal's k-mesh is 2×2×2 for its energies, in a primitive cell of 9.3×10.1×14.1 Å, and repeats over at least 10.5 Å for its relaxation. PBE0's exact exchange is cut off at 7 Å in both phases. No larger or smaller molecule was tried in the vapour. Every method shares rev-vdW-DF2's harmonic vibrations. The crystal has no thermal expansion or disorder, which overstates the entropy of sublimation and the pressure. The gas is ideal, with one conformer and any mirror image. Above its melting point the real pressure is the liquid's, which is lower. The vibrations come from finite differences, of 0.007 Å in the gas and 0.007 Å in the crystal, in a cell of 292 atoms at one k-point, with Phonopy and no dipole–dipole correction. Imaginary modes count as real, and none as under 8 cm⁻¹. By our own approximation, each group that can turn has a weak further spring, so that its entropy tends to a free rotor's and doesn't grow without limit.", "known_errors": ["In a check against measurements, rev-vdW-DF2 met our marks for enthalpies and temperatures, but missed our mark for changes between like compounds. They're mostly halides, carbonyls, cyclopentadienyls and β-diketonates, with no amide or alkoxide. Some vibrations, single points and gases' shapes were redone after its first scores.", "On 69 measured crystals the enthalpy's mean error was 13% in rev-vdW-DF2, 13% in r²SCAN-D4, 19% in r²SCAN+rVV10 and 11% in PBE0-D4, with biases of +8%, +3%, +17% and +3%. Part of that is the measurements', as two of one compound differ by 13% on average, in the 39 that have several. In rev-vdW-DF2 the change between 92 like pairs was off by 14 kJ/mol (81% of its mean size), with the right sign in 40 of the 53 changes of 10 kJ/mol or more.", "On 29, the kelvins at which a measured pressure is reached were off by 8%, 12%, 8% and 12%, in that order of methods, and the pressures by a mean 1.0, 1.6, 1.0 and 1.7 powers of ten. For the 16 metal-organics, hypothetical packings included, log10 of the calculated pressure over the measured one averaged +1.2, +1.9, +0.1 and +2.4, and 9 M(acac)3's entropies of sublimation were 12 to 20% too high, which r²SCAN+rVV10's high enthalpies offset.", "Hypothetical packings were off by 24% in 25 enthalpies and 15% in 6 temperatures, in rev-vdW-DF2. The worst temperature, ZrBr4's, was off by -44%.", "A second DFT program, our DFT code, repeated 44 early crystals' static energies on the same structures. It differed by a mean 1.5% in r²SCAN+rVV10, but was always lower in rev-vdW-DF2: by 4 to 7% for compounds with carbon, and by up to 18% for halides.", "In small crystals, 680 eV (six tested) or finer grids (five) moved the static energies by 0.6% at most. Another 3 Å on the least vacuum and the mesh's least repeat (eleven) moved them by up to 0.3%, or 2% in SbI3. A larger cell for the vibrations moved six crystals' entropies by up to 1.6%, and their lowest optical modes by up to 7%, but in 39 whose first cell had forces of over 0.04 eV/Å it moved the entropy by up to 6%, and in 17 of those a low mode by 10 to 58%. ", "For a random 30 early molecules of over 35 atoms, a longer search of the gas's shapes, from another seed, gained at most 0.6 kJ/mol (0.3% of the static energy). "], "spin": {"net_unpaired_electrons": "0", "about": "No other spin of the crystal's own molecule was calculated."}, "sublimation": [{"change": "Mo(dmamp)2(NtBu)2, crystal → Mo(dmamp)2(NtBu)2, gas", "static_energy_kJ_per_mol": {"rev-vdW-DF2": 130.3, "r²SCAN-D4": 112.7, "r²SCAN+rVV10": 134.3, "PBE0-D4": 104.7, "range": "29.6 kJ/mol, 25% of their mean size"}, "enthalpy_at_298_K_kJ_per_mol": {"rev-vdW-DF2": 126.6, "r²SCAN-D4": 109.1, "r²SCAN+rVV10": 130.6, "PBE0-D4": 101.0, "range": "29.6 kJ/mol, 25% of their mean size"}, "entropy_at_298_K_and_1_bar_J_per_mol_K": 253, "zero_point_change_kJ_per_mol": -2.8}], "vapour_pressure_over_the_crystal": {"°C": [25, 100, 150, 200], "log10_Pa": {"r²SCAN-D4": [-0.9, 3.0, 4.7, 6.1], "r²SCAN+rVV10": [-4.6, -0.1, 2.1, 3.8], "PBE0-D4": [4.1, 5.7, 7.0]}, "K_at_which_it_is_133_Pa_(1_Torr)": {"rev-vdW-DF2": 411, "r²SCAN-D4": 354, "r²SCAN+rVV10": 424, "PBE0-D4": 328, "range": "96 K, 25% of their mean size"}}, "parts_of_the_first_static_energy_kJ_per_mol": {"parting_the_rigid_molecules_in_rev-vdW-DF2": 143.4, "their_relaxing_in_the_gas_in_rev-vdW-DF2": -13.1, "the_D4_term_of_r²SCAN-D4": 84.7, "the_D4_term_of_PBE0-D4": 127.9}, "in_rev-vdW-DF2": {"mean_bonds_Å": {"relaxed_crystal": {"Mo–N": 1.985, "Mo–O": 1.961}, "gas": {"Mo–N": 1.992, "Mo–O": 1.958}}, "crystal": {"density_g_per_cm3": 1.25, "short_contacts_between_molecules_Å": {"H···H": 2.03, "C···C": 3.4, "C···H": 2.86}, "lowest_optical_modes_at_Γ_cm-1": "29 35 37 40 43 44 46 50 51 53 54 61", "space_group": "P-1", "hall_symbol": "-P 1", "cell_Å_and_degrees": [9.275, 10.129, 14.124, 80.531, 72.857, 85.299], "fractional_sites": "Mo 0.7574 0.3110 0.2263; O 0.9174 0.1886 0.2554; O 0.7704 0.4804 0.1331; N 0.6809 0.2293 0.1527; N 0.6154 0.3256 0.3404; N 0.1177 0.8717 0.3215; N 0.9251 0.4557 0.2614; C 0.2767 0.8555 0.2680; C 0.0843 0.7993 0.4228; C 0.6377 0.0507 0.0698; C 0.4433 0.2384 0.1102; C 0.6896 0.2862 0.9787; C 0.4268 0.1513 0.3973; C 0.3483 0.3956 0.3872; C 0.4769 0.2879 0.5165; C 0.8104 0.9669 0.3014; C 0.0270 0.0249 0.1457; C 0.6254 0.6741 0.1916; C 0.8797 0.6930 0.0651; C 0.0633 0.0122 0.3174; C 0.6132 0.2004 0.0791; C 0.4685 0.2905 0.4090; C 0.9519 0.0484 0.2536; C 0.7834 0.6085 0.1590; C 0.9384 0.4205 0.3639; C 0.0763 0.4489 0.1890; C 0.8517 0.5894 0.2489; H 0.3073 0.7483 0.2664; H 0.3524 0.8973 0.3035; H 0.2991 0.9060 0.1902; H 0.1172 0.6924 0.4202; H 0.1457 0.8371 0.4696; H 0.9623 0.8067 0.4607; H 0.5763 0.9889 0.1396; H 0.7584 0.0213 0.0532; H 0.5974 0.0291 0.0081; H 0.4264 0.3457 0.1177; H 0.3849 0.1796 0.1822; H 0.3914 0.2191 0.0531; H 0.6827 0.3924 0.9887; H 0.6339 0.2751 0.9216; H 0.8093 0.2553 0.9518; H 0.5061 0.0735 0.4189; H 0.4319 0.1480 0.3190; H 0.3116 0.1276 0.4452; H 0.3407 0.3969 0.3106; H 0.3772 0.4964 0.3940; H 0.2366 0.3726 0.4406; H 0.5665 0.2160 0.5311; H 0.3689 0.2574 0.5715; H 0.5026 0.3876 0.5277; H 0.7299 0.9893 0.2567; H 0.7545 0.9919 0.3771; H 0.8415 0.8592 0.3076; H 0.1300 0.0830 0.1136; H 0.9495 0.0581 0.0998; H 0.0576 0.9179 0.1424; H 0.5763 0.6930 0.1283; H 0.6295 0.7701 0.2180; H 0.5522 0.6069 0.2532; H 0.8229 0.7044 0.0057; H 0.9918 0.6457 0.0363; H 0.8941 0.7937 0.0803; H 0.1588 0.0806 0.2865; H 0.0046 0.0347 0.3936; H 0.9907 0.3194 0.3713; H 0.8249 0.4204 0.4173; H 0.0088 0.4926 0.3799; H 0.1502 0.5227 0.1993; H 0.0675 0.4701 0.1121; H 0.1254 0.3473 0.2011; H 0.9320 0.6686 0.2412; H 0.7595 0.5953 0.3183"}, "gas": {"Mo(dmamp)2(NtBu)2": {"search": "The learned potential OrbMol-v2 relaxed 56 shaken starts, with any groups turned, and no other isomer tried. DFT relaxed the shape that it has in the crystal's start, and the potential's lowest. The second ended lower, by 6.0 kJ/mol.", "ligand_atoms_at_bonding_distance": "Mo has 3 N and 2 O", "dipole_D": 1.39, "symmetry_within_0.3_Å": {"symmetry_number": 1, "is_chiral": true}, "lowest_modes_cm-1": "18 28 36 44 50 55 58 67 68 77 81 101", "structure_Å": "Mo 0.376 0.193 -0.202; O -0.470 -0.510 1.403; O 1.888 1.440 -0.404; N 1.261 -1.172 -0.859; N -0.917 0.617 -1.335; N -2.895 -1.926 2.768; N -0.086 2.230 1.082; C -3.769 -2.237 3.888; C -3.442 -0.832 1.978; C 1.288 -3.086 -2.385; C 3.009 -1.237 -2.503; C 3.009 -2.837 -0.559; C -2.382 -1.038 -2.346; C -0.787 0.308 -3.762; C -2.760 1.432 -2.674; C -0.694 -2.939 1.180; C 0.929 -1.884 2.797; C 1.694 3.241 -1.988; C 2.971 3.502 0.149; C -1.527 -1.695 3.215; C 2.123 -2.084 -1.568; C -1.696 0.329 -2.523; C -0.440 -1.760 2.117; C 1.744 2.855 -0.506; C -1.515 2.428 1.370; C 0.668 2.184 2.346; C 0.408 3.278 0.172; H -4.779 -2.469 3.515; H -3.859 -1.392 4.612; H -3.390 -3.116 4.432; H -3.554 0.102 2.582; H -2.786 -0.608 1.127; H -4.439 -1.114 1.606; H 0.656 -2.560 -3.115; H 0.635 -3.679 -1.727; H 1.950 -3.776 -2.932; H 2.391 -0.709 -3.244; H 3.726 -1.883 -3.034; H 3.561 -0.484 -1.921; H 3.599 -2.123 0.036; H 3.701 -3.512 -1.087; H 2.396 -3.440 0.128; H -3.029 -1.027 -1.455; H -1.627 -1.827 -2.214; H -2.999 -1.280 -3.226; H 0.006 -0.444 -3.639; H -0.309 1.289 -3.909; H -1.367 0.065 -4.667; H -2.279 2.418 -2.771; H -3.418 1.452 -1.791; H -3.379 1.257 -3.568; H 0.112 -3.007 0.439; H -1.654 -2.819 0.659; H -0.736 -3.879 1.753; H 1.070 -1.075 3.531; H 1.723 -1.807 2.038; H 1.035 -2.850 3.316; H 1.525 4.324 -2.111; H 0.873 2.698 -2.481; H 2.641 2.975 -2.480; H 3.882 3.122 -0.335; H 3.032 3.273 1.222; H 2.944 4.597 0.031; H -1.294 -2.482 3.953; H -1.422 -0.713 3.742; H -1.860 1.607 2.011; H -2.079 2.403 0.427; H -1.689 3.394 1.885; H 0.226 1.409 2.986; H 0.626 3.161 2.868; H 1.714 1.923 2.148; H 0.515 4.245 0.706; H -0.363 3.401 -0.604"}}}, "run_times": ["r²SCAN single point on a molecule, to choose its spin, in VASP (73 atoms): 95 s on 32 vCPUs (AMD EPYC).", "rev-vdW-DF2 relaxation of a crystal and its cell in VASP (146 atoms): 2,315 s on 16 vCPUs (Intel Xeon).", "rev-vdW-DF2 force constants of a crystal by finite differences in VASP, 19 runs (292 atoms): 2,114 to 4,755 s each on 32 vCPUs (AMD EPYC, Intel Xeon).", "phonons and free energies from the force constants, in Phonopy (146 atoms): 6 s on 4 vCPUs (AMD EPYC).", "single points on a crystal, up to r²SCAN+rVV10, in VASP (146 atoms): 1,517 s on 16 vCPUs (Intel Xeon).", "single points on a crystal, up to PBE0, in VASP (146 atoms): 7,237 s on 32 vCPUs (AMD EPYC).", "rev-vdW-DF2 single point on a molecule in its crystal's shape, in VASP (73 atoms): 151 s on 32 vCPUs (AMD EPYC).", "a search of a molecule's shapes, with the learned potential OrbMol-v2 (73 atoms): 509 s on 8 vCPUs (AMD EPYC).", "rev-vdW-DF2 relaxation of a molecule in VASP, 2 runs (73 atoms): 1,020 to 1,376 s each on 32 vCPUs (AMD EPYC).", "rev-vdW-DF2 force constants of a molecule by finite differences in VASP, 17 runs (73 atoms): 1,251 to 4,091 s each on 32 vCPUs (AMD EPYC, Intel Xeon).", "single points on a molecule, up to r²SCAN+rVV10, in VASP (73 atoms): 562 s on 32 vCPUs (AMD EPYC).", "single points on a molecule, up to PBE0, in VASP (73 atoms): 1,036 s on 32 vCPUs (Intel Xeon)."]}